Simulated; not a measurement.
{"formula": "SrMgPdGa2", "space_group": "Imm2", "property": "plasma frequency and Fermi velocity", "method": {"name": "r²SCAN", "program": "The DFT code and BoltzTraP2 26.3.1", "known_error": "In our tests on 28 metals, its plasma frequencies missed the measured ones by 13% in the median and were mostly too high, most of all in the magnets Fe and FeSn, at 1.7 and 2.6 times the measured."}, "notes": ["BoltzTraP2 interpolated the bands from 787 irreducible k-points. The sums over the Fermi surface are at 300 K, without spin–orbit coupling. The plasma frequency is Drude's, unscreened. All electrons are taken to have one mean free path λ, which isn't calculated. Correlations that make electrons heavier are left out."], "values": {"plasma_frequency_eV": 5.02, "rms_fermi_velocity_1e5_m_per_s": 6.36, "resistivity_times_mean_free_path_1e-16_ohm_m2": 14.1, "lowest_plasma_frequency_eV": 4.53, "highest_plasma_frequency_eV": 5.54, "resistivity_times_mean_free_path_along_best_axis_1e-16_ohm_m2": 13.0, "resistivity_times_mean_free_path_along_worst_axis_1e-16_ohm_m2": 15.2}, "structure": {"cell": {"a": 4.328, "b": 4.439, "c": 11.169}, "sites": [["Sr", "2a", 0, 0, 0], ["Mg", "2b", 0, 0.5, 0.2484], ["Pd", "2a", 0, 0, 0.6165], ["Ga", "2a", 0, 0, 0.3907], ["Ga", "2b", 0, 0.5, 0.7465]], "relaxed_in": "r²SCAN", "starting_structure": "a calculated one from the Alexandria database"}, "ground_state": {"method": "r²SCAN", "program": "dft", "energy_above_hull_meV_per_atom": 77, "magnetic_order": "none"}, "notes_on_the_results": {"notes": ["The plasma frequency is 5.54 eV along c, 4.94 along b and 4.53 along a, with a root mean square of 5.02. On their own k-mesh, these sums have 0.51 states per eV and atom at the Fermi level.", "The resistivity times λ is 13.0 × 10⁻¹⁶ Ω m² along c, 14.1 along b and 15.2 along a, with a harmonic mean of 14.1."]}, "run_times": {"this_property": ["r²SCAN single point with band energies, 4 runs (5 atoms, 400 k-points): from 19 s (bands at 152 k-points) to 47 s (bands at 320 k-points) on 4 vCPUs (AMD EPYC), summing to 2.0 min.", "r²SCAN single point with band energies (5 atoms, 400 k-points, bands at 787 k-points): 15 s on 16 vCPUs (AMD EPYC).", "BoltzTraP2, band interpolation and Boltzmann transport, 3 runs (5 atoms, 5 bands): from 9 s (152 irreducible k-points) to 11 s (322 irreducible k-points) on 4 vCPUs (Intel Xeon), summing to 30 s.", "Together these used 14 vCPU-minutes."]}}